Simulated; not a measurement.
{"formula": "Sc4In2O9", "space_group": "P-3c1", "property": "point defect", "of": {"defect": "interstitial Sc"}, "method": {"name": "HSE06 supercell at one k-point, with the atoms held where r²SCAN left them after a search in PBEsol, and corrected for its size", "program": "VASP 6.6.1, with our DFT code for the band gap and the permittivities, and pydefect 0.10.1 for the correction"}, "notes": ["Charges from +3 to +1 were calculated, in a supercell of 120 atoms whose images lie 10.8 Å apart. There, at one mean-value k-point, away from Γ, VASP relaxed seven defect structures with PBEsol, and then, with r²SCAN, the best at each charge that the defect held. A relaxation stops, often at its first step in the second functional, once it is predicted to gain under 4 meV more in the first or 8 meV in the second, and that gain is counted. One that runs out of steps may have up to 50 meV left. The size correction (after Kumagai and Oba) uses a static permittivity of 15.8 to 17.3 by axis.", "Where Sc has a partly filled d or f shell, its levels are less sure, since its structures and spins come from semilocal functionals, and a hybrid too can misplace such a shell.", "Each charge's spin was chosen at a k-point that splits degenerate levels, and in PBEsol unless another came close there, so a higher one may be the true one. Only its likeliest places were calculated, so a lower one may have been missed. Only the nearest neighbours are listed, so longer bonds may be left out.", "The remaining notes are on the crystal's structure and ground state.", "The gap in r²SCAN is typically 20 to 30% too narrow, by our tests."], "caution": "Some of these results are doubtful; see the notes after them.", "values": {"host_band_gap_eV": 5.43, "stable_charges": [3, 2, 1, 0], "further_charges_may_be_stable": true, "transition_levels": [{"charges": "+3/+2", "above_valence_band_eV": 3.92, "below_conduction_band_eV": 1.51}, {"charges": "+2/+1", "above_valence_band_eV": 4.88, "below_conduction_band_eV": 0.55}, {"charges": "+1/0", "above_valence_band_eV": null, "below_conduction_band_eV": null}]}, "structure": {"cell": {"a": 5.382, "c": 14.412}, "sites": [["Sc", "4d", "1/3", "2/3", 0.022], ["Sc", "4d", "1/3", "2/3", 0.3116], ["In", "4c", 0, 0, 0.1426], ["O", "6f", 0.3069, 0, 0.25], ["O", "12g", 0.0339, 0.3764, 0.9177]], "relaxed_in": "r²SCAN", "starting_structure": "a calculated one from the Alexandria database"}, "ground_state": {"method": "r²SCAN", "program": "our DFT code", "energy_above_hull_meV_per_atom": 45, "magnetic_order": "none"}, "notes_on_the_results": {"notes": ["VASP then ran HSE06 on three of the defect's structures and on the perfect cell, with the atoms held. Those are the states that were stable in r²SCAN or might become so, with any other spin that lay lowest in PBEsol but that neither of the two could hold, and the hybrid hasn't tested any other charge. The valence-band top is the perfect cell's highest level, moved by r²SCAN's step from its k-point to the true top, and the gap of 5.4 eV is HSE06's by our DFT code.", "As the Fermi level rises through the gap, the defect's charge goes from +3 to +2, then +1, then 0. (+3/+2) lies 3.92 eV above the valence-band top and 1.51 eV below the conduction-band bottom. (+2/+1) lies 4.88 eV above the valence-band top and 0.55 eV below the conduction-band bottom. (+1/0) isn't settled: at a charge of 0, its electron might trap itself in so polar a crystal, and no distortion that would trap it was calculated. It isn't known whether the defect can turn negative.", "Counting from the valence-band top, the study from r²SCAN's energies, in the same gap, has (+3/+2) at 3.79 eV; (+2/+1) at 4.60 eV; (+1/0) not settled.", "At a charge of +3, it has 6 O at 2.09 Å. At a charge of +2, with one unpaired electron and 52% of the atoms' spin on one Sc, it has 6 O at 2.14 Å and 2 Sc at 2.51 Å. At a charge of +1, it has 6 O at 2.16 Å and 2 Sc at 2.47 Å.", "HSE06 often makes so wide a gap too narrow, by a few tenths of an eV or, in the widest, by over 2 eV, so levels may lie further from one edge or both than is given, and one just inside the true gap may be missed."], "on_the_method": {"known_error": "This sort of defect wasn't checked systematically, but donors' levels deeper than 0.1 eV were 0.3 eV from measured ones on average, and anion vacancies' 0.5 eV."}}, "run_times": {"this_property": ["Our DFT code, r²SCAN single point (30 atoms, 36 k-points): 14 s on 4 vCPUs (Intel Xeon).", "Our DFT code, HSE06 single point (30 atoms, 36 k-points): 87 s on 16 vCPUs (AMD EPYC).", "Our DFT code, r²SCAN single point with band energies (30 atoms, 72 k-points, bands at 4 k-points): 19 s on 4 vCPUs (AMD EPYC).", "Our DFT code, r²SCAN DFPT Γ-point phonons, permittivity and Born charges with their ground state (30 atoms, 36 k-points, further k-points of its own for the field's response): 64 s on 16 vCPUs (AMD EPYC).", "pydefect, finite-size charge corrections, 13 runs: 2 to 3 s each on 4 vCPUs, summing to 29 s.", "Its runs, timed or not, include those on the perfect crystal, and the semilocal search for the defect's structures."]}}